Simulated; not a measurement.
{"formula": "VPd3", "space_group": "Pm-3m", "property": "electric field gradients and quadrupole couplings", "method": {"name": "r²SCAN", "program": "dft", "known_error": "In our tests on 74 crystals, none a known magnet or with a U, 83 quadrupole couplings lay typically 10% from the measured ones, but small ones can be far off, and in four salts with nearly degenerate d orbitals Fe's Mössbauer splittings were mostly 1.6 to 3 times too large."}, "notes": ["The gradients are for atoms at rest. Vzz is the tensor's principal value of largest size.", "The gradients are those of the magnetic state, whose order, uneven filling of the orbitals or slight distortion can give a site a gradient or an asymmetry that the structure's symmetry forbids. Where it makes a site's atoms differ, the largest is given.", "The remaining notes are on the crystal's structure and ground state.", "r²SCAN can give a metal moments that are too large, or that the real one lacks, and can choose the wrong order."], "structure": {"cell": {"a": 3.879}, "sites": [["V", "1a", 0, 0, 0], ["Pd", "3c", 0, 0.5, 0.5]], "relaxed_in": "r²SCAN", "starting_structure": "a calculated one from the Materials Project"}, "values": {"sites": {"V": {"Vzz_1e21_V_per_m2": 0.0}, "Pd": {"Vzz_1e21_V_per_m2": null}}}, "ground_state": {"method": "r²SCAN", "program": "dft", "energy_above_hull_meV_per_atom": 0, "magnetic_order": "antiferromagnetic"}, "notes_on_the_results": {"notes": ["In 10²¹ V/m², Vzz comes out as −6.03 (asymmetry 0.00) at Pd. That isn't given as a value, since it's what is left of large parts that cancel, on which our codes have disagreed."]}, "run_times": {"this_property": ["r²SCAN single point with electric field gradients (8 atoms, 15×15×15 k-mesh, spin-polarised): 44 s on 16 vCPUs (Intel Xeon).", "r²SCAN single point with electric field gradients (8 atoms, 12×12×12 k-mesh, spin-polarised): 74 s on 4 vCPUs (Intel Xeon).", "Together these used 17 vCPU-minutes."]}}